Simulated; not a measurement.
{"film": "amorphous InGaZnO₄ of low density (4.75 g/cm³)", "defect": "a proton", "series": "Protons in whole cells of amorphous In–Ga–Zn oxides, from film to film", "method": "Plane-wave PAW DFT in our DFT code, at the one k-point (¼, ¼, ¼) and at the film's own fixed lattice. r²SCAN found the structures, with the middle of a smooth cutoff at 330 eV in the searches and then at 540 eV. HSE06, DD-PBE0 and HISS are single points at those structures, at 510 eV. DD-PBE0 has 1/ε∞ = 0.337 of exact exchange, by the film's calculated ε∞, and HISS is a double range-separated hybrid. An even number of electrons was relaxed without spin, and then tested for a lower magnetic state in r²SCAN, but not in the hybrids. \"HSE06, relaxed\" has each structure converged again in HSE06. The search alone was at the k-point (½, ½, ½). A site is named by the metals about its O in the perfect film. The proton was relaxed from three starts on every O, and from more on the lower ones, with no anneal of the film. The hydride was relaxed in holes throughout the cell, and again about the lowest. A minimum or a hop wasn't kept if its atoms that move over 0.5 Å are 20 or more, and form a chain across the cell, and so join their own images. A glass can relax for good when it's disturbed. So at low or limiting minima the defect was undone and the film relaxed, and any gain of over 0.05 eV was added back there, and at each minimum that is nearer to that film than to the first. That test can miss a gain, so a low site may still owe some of its depth to one. It can also find a gain that a form hadn't taken, which puts that form too high. At −1, H was also searched throughout the cell as a hydroxyl beside two electrons that metals trap, mostly by drawing two metals together as the O between them made way. That search was at (¼, ¼, ¼), and passed over any form whose undoing left the glass itself lower. Each such form has its own correction for images. It had no hops, so how fast it arises is unknown. Hops between those minima were then tried in rounds, the likeliest to carry the flow first, by nudged elastic bands or from guessed saddles, and each saddle was converged and relaxed down both sides. It gets the lesser of their gains, and lies no lower than either. A converged elastic band also joins its own ends, at its top, and a low one that failed to was run longer, with twice the images. A band can step over a narrow saddle or a gain, or pass through a minimum or a hop that spans the cell, and so may join its ends too low. The search paired only minima whose O lie within 3.5 Å in the perfect film, and tried at most two hops between two O. But the film can shift two O together, so a last stage also allowed pairs whose O lie further apart, and any hop that was guessed to be low. It tried those that were likely to lower the way across, in up to six rounds. The long-range barrier is the top of the lowest way that was found from a site to its own periodic image, over the cell's lowest site, without the zero-point energy. The diffusivity D is that of one defect in equilibrium on the whole periodic network, as the mean of three axes. The search aims at the lowest way in any direction, so D is often that of one channel, which repeats from cell to cell. Rates are from harmonic transition-state theory with quantum modes and no thermal expansion, times Skodje and Truhlar's tunnelling factor for a parabolic barrier. A prefactor is one saddle's rate divided by exp(−barrier/kT), so it includes the zero-point energy, which the barrier leaves out. Every method's rate has r²SCAN's prefactor, in which any other mode within 15 cm⁻¹ of zero counts as 15. The modes are the whole cell's, at the search's settings. A site's share of the time includes its vibrations' free energy, and a rate from the lowest site counts only for that site's share. Only the sites and saddles that matter most were converged at 540 eV, and have their own hybrids and modes. The rest keep the search's energies, moved as those moved on average, though a hybrid can reorder them by a few tenths of an eV. A linear fit of ours, of the hybrids' energies to interatomic distances, then picked any further minima of charge +1 that a hybrid might put under the lowest, and up to three of those were converged too. One was passed over if it lay in another relaxed film, or if its own or a neighbour's undoing showed a gain in r²SCAN, or by that fit one of over half its depth in a hybrid. No value is the fit's. It also picked saddles to converge, where their assumed heights made a hybrid's way across seem too low or too high. A step's free energy is never taken as lower than that of either end. Where unconverged minima more than halved D in that way, the weightiest were converged too. A missed hop would make D too low, and a missed deeper site too high. A real film also has rarer and deeper sites than one cell, and other defects that trap, so fewer defects should move more slowly there. A formation energy has the Fermi level at the same method's conduction edge, with the atoms at rest, counts O from ½O₂ and H from ½H₂, and has Kumagai and Oba's correction for a charge's images, as the mean over the cell's converged structures at that charge. The level is the Fermi level at which the lowest forms that were found at the two charges tie, wherever they lie in the cell. It's counted from that edge, so one in the gap is negative. D at the edge is for the Fermi level at the conduction edge, if the proton freely becomes the cell's lowest hydride or, where that was searched, its lowest hydroxyl beside two trapped electrons, which are assumed not to move. It counts H's own three modes in each. A hydride can in fact hop, which may raise it by several decades where the (+1/−1) level is in the gap, while a lower form at −1 would lower it. In, Ga and Zn count as bonded to O within 2.65, 2.35 and 2.5 Å, and to H within 2.45, 2.2 and 2.25. A bond to O is broken or made if it passes that by 0.15 Å on both sides.", "film's_making": "The film is modelled by 8 cubic, periodic and stoichiometric cells of 168 atoms, with no surface and no hydrogen of their own. A learned potential cooled each from a melt, at 10 K/ps from 1,900 to 700 K, in a swollen box that it then released, which left it less dense, with wider voids. r²SCAN relaxed the cells to zero pressure, though a cube keeps a shear stress of about 1 GPa, and aged them: it put a vacancy (neutral, and +2) or a proton at each O, or a hydride beside each metal atom, relaxed, undid that and relaxed again, and kept any form that was over 0.04 eV lower with no O–O or metal–metal bond. A wider search can still find lower ones. A sputtered or ALD film isn't made so, and its structure may differ.", "known_errors": "In six cells of different compositions, r²SCAN's search went on with more starts at every O and about 70% more hops, but within its limits on which minima it pairs. That moved the barrier by at most 0.04 eV (3%), and D at 300 °C by at most 0.4 of a decade. An anneal by a learned potential, of 32 ps at up to 900 K, then led to a deeper site in two, by 0.12 and 0.18 eV (9 and 15% of the barrier, and about a decade in D), or in all six, by up to 0.5, if changes that span the cell count. In 14 cells the lowest site and the two weightiest saddles were converged again in a cell eight times as large, in r²SCAN at the lower cutoff and with no new search. The heights of 27 saddles moved by 0.12 eV (root mean square; 9% of the mean barrier), and by up to 0.3, while 1 didn't converge. None of those cells was of lowered density. Some of a site's depth in a hybrid may be a gain of the film's that r²SCAN lacks. The remaining tests were of single hops in such films. At the full cutoff and with opposite finite differences, 12 hops' r²SCAN prefactors moved by 0.08 of a decade (root mean square; 20%), but the harmonic approximation itself wasn't tested. At the same structures, 31 r²SCAN barriers differed in VASP by 0.05 eV (root mean square; 6%). Against the RPA at the same structures, 36 barriers of defects with H were on average 12% lower in r²SCAN, and 7 to 8% in HSE06 and DD-PBE0, while HISS's scattered by 12%. For 24 of bare vacancies, the root mean square difference was 5% in HSE06 and DD-PBE0, 10% in r²SCAN and 14% in HISS.", "lab_check": "For H⁺ in crystalline In₂O₃, HSE06's diffusivity at 450 °C was 6 times the measured one, within our bar of 30 times, but its activation energy was 44% (0.21 eV) too high, which misses our bar of 25%. In amorphous InGaZnO₄, HSE06's diffusivity (a geometric mean of eight cells) was off from four measured ones by a factor of 12 (from the logarithms' root mean square), within the bar of 30, being about 12 times too low at 100 °C and 19 times too high at 400. Its activation energy was 54% (0.44 eV) over the slope through those four, which misses the bar of 25%, and the other methods' were 46 to 68% over. The search was widened after the first comparison, in which HSE06 had a factor of 14 and 61%. The four are from one study, by way of a later paper's figure, of films rich in H whose ratio we took to be 1:1:1, and don't lie on one line: deuterium's slope up to 200 °C is 0.89 eV, and H's from 300 °C is 1.29. In crystalline ZnO, where we set no bar as measured slopes disagree, HSE06's diffusivity at 300 °C was about 85 times two measured ones, which traps may lower. Models of films' anneals and transistors' drift that were built on like calculations have missed their tests against measurements.", "cell": {"name": "cell 5", "atoms": "In24 Ga24 Zn24 O96", "side_Å": 13.77, "film's_density_g/cm³": 4.75, "defects_per_cm³": "4e+20"}, "search": "432 relaxations and 392 tried hops (32 of them in the last stage) gave 315 minima and 306 saddles that were kept. Of those, 6 sites and 15 tops were converged at 540 eV and kept, which in r²SCAN at 300 °C have 100% of the defect's time and 87% of the resistance. The main ones are given.", "lowest_sites": [{"site": "O 138 (InZn2)", "hydrogen": [{"nearest_O_Å": 0.967, "next_O_Å": 2.66, "between_those_O_Å": 2.92, "nearest_O's_metals": "Zn at 2.05 Å (4 O), Zn at 2.24 Å (4 O), In at 2.26 Å (5 O)", "Bader_charge_e": 0.58}], "film's_change": {"furthest_move": "Zn by 0.69 Å", "move_over_0.5_Å": "1 Zn", "bonds_broken": "1 Zn–O", "bonds_made": "1 Zn–O"}, "over_the_lowest_eV": {"r²SCAN": 0.0, "HSE06": 0.0, "DD-PBE0": 0.0, "HISS": 0.0, "HSE06, relaxed": 0.0}, "share_of_the_defect's_time_in_r²SCAN": {"100 °C": "82%", "400 °C": "68%"}}, {"site": "O 138 (InZn2)", "hydrogen": [{"nearest_O_Å": 0.967, "next_O_Å": 2.62, "between_those_O_Å": 2.91, "nearest_O's_metals": "Zn at 2.09 Å (5 O), In at 2.21 Å (5 O), Zn at 2.28 Å (4 O)", "Bader_charge_e": 0.58}], "film's_change": {"furthest_move": "O by 0.34 Å"}, "over_the_lowest_eV": {"r²SCAN": 0.06, "HSE06": 0.08, "DD-PBE0": 0.09, "HISS": 0.12, "HSE06, relaxed": 0.07}, "share_of_the_defect's_time_in_r²SCAN": {"100 °C": "18%", "400 °C": "30%"}}], "lowest_way_across_in_r²SCAN": {"steps": 23, "sites": "O 86 (In2Ga), O 140 (Ga2Zn), O 163 (Ga2Zn), O 93 (InGaZn), O 89 (InGaZn), O 126 (In2GaZn), O 111 (In2Zn2), O 97 (Ga2Zn), O 122 (InGa2), O 118 (InGaZn), O 146 (In2Zn2), O 86 (In2Ga)"}, "limiting_steps": [{"step": "the proton turns on its O", "top": "a saddle", "sites": ["In2Zn2"], "H_moves_Å": 2.38, "film's_change": {"furthest_move": "Zn by 0.55 Å", "move_over_0.5_Å": "1 Zn and 1 O", "bonds_made": "1 Zn–O"}, "hydrogen": [{"nearest_O_Å": 0.968, "next_O_Å": 2.04, "between_those_O_Å": 2.92, "nearest_O's_metals": "In at 2.17 Å (5 O), In at 2.26 Å (5 O), Zn at 2.48 Å (5 O)", "Bader_charge_e": 0.54}], "atoms_within_3.5_Å_of_the_moving_H_xyz": "H 0.00 0.00 0.00; O -0.03 0.89 0.37; Zn 1.09 -0.97 -1.42; O -0.75 -1.44 -1.24; O 1.36 -1.57 0.48; Zn -0.03 -1.06 1.90; In -2.28 0.86 0.14; In 0.28 2.14 -1.38; O -1.98 -0.61 1.62; O 1.06 0.59 -2.50; O -1.73 2.52 -0.92", "imaginary_wavenumber_cm⁻¹": 184, "over_the_lowest_site_eV": {"r²SCAN": 1.43, "HSE06": 1.45, "DD-PBE0": 1.49, "HISS": 1.51, "HSE06, relaxed": 1.46}, "prefactor_from_r²SCAN's_lowest_site_THz": {"100 °C": 24.0, "200 °C": 25.0, "300 °C": 25.0, "400 °C": 25.0}, "share_of_the_network's_resistance_in_r²SCAN": {"100 °C": "25%", "400 °C": "16%"}}, {"step": "the proton moves to another O", "top": "a saddle", "sites": ["InGaZn", "In2Zn2"], "H_moves_Å": 1.5, "film's_change": {"furthest_move": "Zn by 0.57 Å", "move_over_0.5_Å": "1 Zn"}, "hydrogen": [{"nearest_O_Å": 1.206, "next_O_Å": 1.23, "between_those_O_Å": 2.42, "nearest_O's_metals": "Ga at 1.95 Å (4 O), Zn at 2.01 Å (4 O), In at 2.19 Å (5 O)", "Bader_charge_e": 0.6}], "atoms_within_3.5_Å_of_the_moving_H_xyz": "H 0.00 0.00 0.00; O -0.12 -0.93 -0.75; O 0.35 0.99 0.63; Zn 1.82 -0.39 -0.72; Zn 0.57 -0.17 2.28; In -1.84 1.39 0.70; O 1.99 -1.11 1.09; O -1.50 -0.09 2.18; In 0.80 2.54 -0.81; O 1.71 1.05 -1.96; In -1.81 -0.82 -2.14; O -2.84 0.31 -0.78; Ga -0.33 -2.87 -0.70; O -1.18 3.04 -0.31", "imaginary_wavenumber_cm⁻¹": 795, "over_the_lowest_site_eV": {"r²SCAN": 1.48, "HSE06": 1.51, "DD-PBE0": 1.56, "HISS": 1.59, "HSE06, relaxed": 1.51}, "prefactor_from_r²SCAN's_lowest_site_THz": {"100 °C": 430.0, "200 °C": 210.0, "300 °C": 140.0, "400 °C": 99.0}, "share_of_the_network's_resistance_in_r²SCAN": {"100 °C": "23%", "400 °C": "16%"}}, {"step": "the proton moves to another O", "top": "a saddle", "sites": ["In2Zn2", "In2Ga"], "H_moves_Å": 1.81, "film's_change": {"furthest_move": "O by 0.46 Å", "bonds_made": "1 Zn–O"}, "hydrogen": [{"nearest_O_Å": 1.209, "next_O_Å": 1.3, "between_those_O_Å": 2.45, "nearest_O's_metals": "Ga at 1.86 Å (4 O), In at 2.20 Å (5 O), In at 2.38 Å (6 O)", "Bader_charge_e": 0.61}], "atoms_within_3.5_Å_of_the_moving_H_xyz": "H 0.00 0.00 0.00; O -1.14 0.18 0.35; O 0.97 -0.63 -0.59; In -1.04 -1.38 -1.44; O -0.68 0.40 -2.42; Zn 1.23 -2.25 0.49; O -0.87 -2.50 0.29; Ga -1.88 1.88 0.44; In -1.46 -1.26 1.99; In 1.40 0.28 -2.51; O -0.30 -0.21 3.30; O 1.57 2.83 0.76; O -1.09 2.63 1.93", "imaginary_wavenumber_cm⁻¹": 1138, "over_the_lowest_site_eV": {"r²SCAN": 1.51, "HSE06": 1.62, "DD-PBE0": 1.72, "HISS": 1.78, "HSE06, relaxed": 1.63}, "prefactor_from_r²SCAN's_lowest_site_THz": {"100 °C": 1200.0, "200 °C": 370.0, "300 °C": 190.0, "400 °C": 120.0}, "share_of_the_network's_resistance_in_r²SCAN": {"100 °C": "15%", "400 °C": "20%"}, "sets_the_barrier_in": ["r²SCAN"]}, {"step": "the proton moves to another O", "top": "a saddle", "sites": ["In2GaZn", "In3Ga"], "H_moves_Å": 1.51, "film's_change": {"furthest_move": "O by 0.51 Å", "move_over_0.5_Å": "1 O", "bonds_broken": "1 In–O", "bonds_made": "1 In–O"}, "hydrogen": [{"nearest_O_Å": 1.204, "next_O_Å": 1.3, "between_those_O_Å": 2.49, "nearest_O's_metals": "Ga at 1.96 Å (5 O), In at 2.18 Å (5 O), In at 2.41 Å (6 O)", "Bader_charge_e": 0.6}], "atoms_within_3.5_Å_of_the_moving_H_xyz": "H 0.00 0.00 0.00; O 0.50 0.97 -0.52; O -0.75 -0.87 0.61; In -1.22 1.90 0.44; Zn 0.67 -2.21 0.86; O 2.33 -0.97 0.39; Ga -2.28 -1.03 -0.59; Ga 2.44 0.83 -0.25; O -0.72 -1.26 -2.15; O -2.48 0.83 -0.82; In 0.56 0.31 -2.83; O -1.82 1.26 2.29; O 2.51 -0.20 -2.18; In -2.29 -0.74 2.45; O 2.57 1.76 1.47", "imaginary_wavenumber_cm⁻¹": 1038, "over_the_lowest_site_eV": {"r²SCAN": 1.54, "HSE06": 1.58, "DD-PBE0": 1.63, "HISS": 1.68, "HSE06, relaxed": 1.59}, "prefactor_from_r²SCAN's_lowest_site_THz": {"100 °C": 150.0, "200 °C": 61.0, "300 °C": 35.0, "400 °C": 24.0}, "share_of_the_network's_resistance_in_r²SCAN": {"100 °C": "3%", "400 °C": "5%"}, "sets_the_barrier_in": ["HSE06", "HSE06, relaxed"]}, {"step": "the proton turns on its O", "top": "a saddle", "sites": ["InGaZn"], "H_moves_Å": 2.59, "film's_change": {"furthest_move": "O by 0.64 Å", "move_over_0.5_Å": "1 O", "bonds_broken": "1 Ga–O"}, "hydrogen": [{"nearest_O_Å": 0.958, "next_O_Å": 2.69, "between_those_O_Å": 3.34, "nearest_O's_metals": "Ga at 1.93 Å (5 O), Zn at 1.95 Å (4 O)", "Bader_charge_e": 0.54}], "atoms_within_3.5_Å_of_the_moving_H_xyz": "H 0.00 0.00 0.00; O -0.88 0.01 -0.39; Ga -1.94 -1.33 0.51; In 2.23 0.69 0.72; Zn -0.96 0.31 -2.31; O 0.89 1.66 1.92; O -1.64 -0.39 2.24; O 2.67 -0.30 -1.03; O 1.84 -0.89 2.04; O 0.56 -2.95 0.23; Zn 0.53 0.13 3.00; O -1.77 -2.37 -1.41; O 0.31 -0.82 -3.34", "imaginary_wavenumber_cm⁻¹": 544, "over_the_lowest_site_eV": {"r²SCAN": 1.59, "HSE06": 1.59, "DD-PBE0": 1.6, "HISS": 1.62, "HSE06, relaxed": 1.6}, "prefactor_from_r²SCAN's_lowest_site_THz": {"100 °C": 20.0, "200 °C": 20.0, "300 °C": 19.0, "400 °C": 19.0}, "share_of_the_network's_resistance_in_r²SCAN": {"100 °C": "0%", "400 °C": "4%"}, "sets_the_barrier_in": ["DD-PBE0", "HISS"]}], "long-range_barrier_eV": {"r²SCAN": 1.51, "HSE06": 1.58, "DD-PBE0": 1.6, "HISS": 1.62, "HSE06, relaxed": 1.59}, "its_range_across_methods": {"eV": 0.11, "percent_of_their_mean": 7}, "that_barrier_plus_the_lowest_site's_formation_energy_eV": {"r²SCAN": 0.5, "HSE06": 0.74, "DD-PBE0": 1.36, "HISS": 1.07, "HSE06, relaxed": 0.78}, "level_(+1/−1)_between_the_lowest_forms,_with_H⁻_alone_at_−1,_from_the_conduction_edge_eV": {"r²SCAN": 0.6, "HSE06": 0.44, "DD-PBE0": -0.16, "HISS": 0.13, "HSE06, relaxed": 0.4}, "that_level_with_the_lower_of_H⁻_and_a_hydroxyl_beside_two_trapped_electrons_eV": {"r²SCAN": 0.55, "HSE06": 0.3, "DD-PBE0": -0.27, "HISS": 0.07, "HSE06, relaxed": 0.27}, "methods_agree_on_that_one's_sign": false, "diffusivity": {"100 °C": {"log10_of_D_in_cm²/s": {"r²SCAN": -20.1, "HSE06": -20.7, "DD-PBE0": -21.5, "HISS": -22.2, "HSE06, relaxed": -20.8}, "range_in_decades": 2.1, "log10_of_D_at_the_edge": {"r²SCAN": -20.1, "HSE06": -20.7, "DD-PBE0": -28.8, "HISS": -22.2, "HSE06, relaxed": -20.8}, "proton's_over_deuteron's_in_r²SCAN": 2.2}, "200 °C": {"log10_of_D_in_cm²/s": {"r²SCAN": -16.1, "HSE06": -16.5, "DD-PBE0": -17.1, "HISS": -17.6, "HSE06, relaxed": -16.6}, "range_in_decades": 1.5, "log10_of_D_at_the_edge": {"r²SCAN": -16.1, "HSE06": -16.5, "DD-PBE0": -22.9, "HISS": -17.7, "HSE06, relaxed": -16.6}, "proton's_over_deuteron's_in_r²SCAN": 1.9}, "300 °C": {"log10_of_D_in_cm²/s": {"r²SCAN": -13.5, "HSE06": -13.9, "DD-PBE0": -14.3, "HSE06, relaxed": -13.9}, "range_in_decades": 1.1, "log10_of_D_at_the_edge": {"r²SCAN": -13.5, "HSE06": -13.9, "HSE06, relaxed": -13.9}, "proton's_over_deuteron's_in_r²SCAN": 1.7}, "400 °C": {"log10_of_D_in_cm²/s": {"r²SCAN": -11.7, "HSE06": -12.0, "DD-PBE0": -12.3, "HISS": -12.6, "HSE06, relaxed": -12.0}, "range_in_decades": 0.9, "log10_of_D_at_the_edge": {"r²SCAN": -11.7, "HSE06": -12.0, "DD-PBE0": -16.4, "HISS": -12.7, "HSE06, relaxed": -12.0}, "proton's_over_deuteron's_in_r²SCAN": 1.6}}, "Arrhenius_fit_of_D": {"activation_energy_eV": {"r²SCAN": 1.39, "HSE06": 1.45, "DD-PBE0": 1.53, "HISS": 1.59, "HSE06, relaxed": 1.46}, "log10_of_D0_in_cm²/s": {"r²SCAN": -1.3, "HSE06": -1.1, "DD-PBE0": -0.8, "HISS": -0.7, "HSE06, relaxed": -1.1}}, "notes": ["The defect was undone at 88 minima of charge +1, and the film gained under 0.05 eV at each.", "At 1 of these sites and saddles the modes failed, or didn't suit a minimum or a saddle, so the others' stand in.", "At 1 of the converged sites and tops the run in relaxed HSE06 failed or moved away, so the HSE06 single point stands in, plus the others' mean change on relaxing."], "run_times": ["rough r²SCAN relaxations of a search, in our DFT code, 78 runs (168 atoms): 53 to 267 s each on 4 vCPUs (AMD EPYC, Intel Xeon).", "rough r²SCAN searches for saddles, from guesses or nudged elastic bands, with their descents, in our DFT code, 120 runs (169 atoms): 623 to 5,415 s each on 4 vCPUs (AMD EPYC, Intel Xeon).", "rough r²SCAN searches for saddles, from guesses or nudged elastic bands, with their descents, in our DFT code, 32 runs (169 atoms): 109 to 1,006 s each on 8 vCPUs (AMD EPYC, Intel Xeon).", "rough r²SCAN relaxations of a search, in our DFT code, 16 runs (168 atoms): 30 to 100 s each on 8 vCPUs (AMD EPYC, Intel Xeon).", "r²SCAN relaxation and single point, in our DFT code, 6 runs (169 atoms): 13 to 22 s each on one H200.", "single points in HSE06, DD-PBE0, HISS, with the search for lower states, in our DFT code, 15 runs (169 atoms): 41 to 69 s each on one H200.", "HSE06 relaxation and single point, in our DFT code, 6 runs (169 atoms): 23 to 30 s each on one H200.", "the whole cell's rough r²SCAN force constants, by finite differences, in our DFT code, 15 runs (169 atoms): 138 to 173 s each on one H200.", "r²SCAN saddle search and single point, in our DFT code, 9 runs (169 atoms): 14 to 22 s each on one H200.", "HSE06 saddle search and single point, in our DFT code, 9 runs (169 atoms): 31 to 87 s each on one H200.", "the molecule H₂ in each method, in our DFT code (2 atoms): 55 s on one H200.", "r²SCAN saddle search and single point, in our DFT code, 6 runs (169 atoms): 236 to 731 s each on 8 vCPUs (AMD EPYC, Intel Xeon).", "single points in HSE06, DD-PBE0, HISS, with the search for lower states, in our DFT code, 6 runs (169 atoms): 42 to 56 s each on one H100.", "HSE06 saddle search and single point, in our DFT code, 6 runs (169 atoms): 34 to 84 s each on one H100.", "the whole cell's rough r²SCAN force constants, by finite differences, in our DFT code, 6 runs (169 atoms): 142 to 188 s each on one H100."]}